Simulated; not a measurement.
{"material": "amorphous Hf₅₁Zr₂₄La₁₈Y₇ oxide", "family": "amorphous high-κ oxides", "design": {"base": "Hf", "second": "Y", "second_percent": 7, "third": "Zr", "third_percent": 24, "fourth": "La", "fourth_percent": 18, "nitrogen": 0}, "nominal_atomic_percent": {"Hf": 17.74, "La": 6.26, "O": 65.22, "Y": 2.43, "Zr": 8.35}, "method": "One cell of this glass, which learned potentials quenched from the melt and DFT then relaxed. One cell's values scatter about the glass's. Springs kept the hot anions from pairing. So fast a quench leaves more disorder than a real glass has, and the composition may really crystallise or unmix. VASP then calculated the cells in r²SCAN+rVV10 at one k-point, without spin. A cell counts as relaxed if no force is over 0.15 eV/Å. A learned potential proposes how the ions follow a strain or a field, and directions in which it slides are pinned. That can leave one cell's modulus a fifth too high. The moduli are Voigt's averages, an upper bound. Neighbours are counted within 1.32 times the cation's usual distance to its three nearest anions, and their means are over the cations. The mean bond length averages each kind of bond's median. The formation energy is from the elements' crystals and molecules, whose runs had their own cutoff and k-meshes, with no correction. The electrons' responses are plain r²SCAN's. The spectrum is of independent electrons on a finer mesh, with the empty bands raised by HSE06's shift. Tauc's line is fitted where α is 30,000 to 200,000 per cm, and no gap is given where it ends well below the cells' lowest transitions. The index is at 633 nm, from ε∞ in a finite field, with that spectrum's dispersion.", "check_against_measurements": {"summary": "Against measurements on dense films and bulk glasses of oxides and oxynitrides, this method's mean error, and its root-mean-square error in a change, were: density 1% low and 5% (45 cases); Young's modulus 18% low and 21% (29 cases); index 1% high and 3% (34 cases); dielectric constant κ 3% low and 37% (76 cases); Tauc gap 13% low and 23% (31 cases, and 1 with no value). Over amorphous materials of all sorts, they were 1% high and 2% for 50 bond lengths, and 1% high and 13% for 53 coordination numbers. No formation energy or thermal conductivity was compared.", "properties": {"density": {"bar": "met", "least_change_taken_as_resolved": "12%"}, "Young's modulus": {"bar": "missed, with an error in a change of 21% (23% among films), against a bar of 11% and 64% for predicting no change", "least_change_taken_as_resolved": "26%"}, "refractive index": {"bar": "missed, with an error in a change of 4.1% among films, against a bar of 3.5% and 19% for predicting no change", "least_change_taken_as_resolved": "7%"}, "dielectric constant κ": {"bar": "missed, with an error in a change of 37% (45% among films), against a bar of 15% and 90% for predicting no change", "least_change_taken_as_resolved": "57%"}, "Tauc gap": {"bar": "missed, with an error in a change of 23%, against a bar of 9% and 39% for predicting no change", "least_change_taken_as_resolved": "26%"}, "mean bond length": {"bar": "missed, with an error in a change of 2.7% among films, against a bar of 2% and 22% for predicting no change", "least_change_taken_as_resolved": "4%"}, "mean coordination number": {"bar": "missed, with an error in a change of 13% (15% among films), against a bar of 10% and 69% for predicting no change", "least_change_taken_as_resolved": "17%"}}}, "atoms_in_the_cell": {"Hf": 18, "La": 6, "O": 66, "Y": 2, "Zr": 9}, "density_g_per_cm3": 7.465, "youngs_modulus_gpa": 126.938, "mean_coordination": 6.314, "mean_bond_length_angstrom": 2.191, "formation_energy_ev_per_atom": -3.739, "static_dielectric_constant": 19.914, "refractive_index": 2.087, "tauc_gap_ev": 5.545, "bulk_modulus_gpa": 125.538, "shear_modulus_gpa": 47.668, "electronic_dielectric_constant": 4.227, "hse06_gap_between_levels_at_gamma_ev": 5.302, "failures": [], "structure_from_the_learned_potential": {"cubic_cell_side_angstrom": 11.092, "positions_angstrom": {"Hf": [[9.421, 3.285, 4.562], [7.75, 0.639, 4.151], [1.381, 4.097, 6.996], [2.702, 7.056, 1.704], [10.302, 3.501, 9.992], [9.393, 5.691, 6.831], [0.715, 4.372, 1.744], [3.862, 2.171, 8.839], [10.839, 7.729, 3.653], [2.815, 0.617, 6.196], [3.599, 3.597, 3.89], [6.314, 0.451, 7.446], [0.382, 10.87, 4.044], [4.406, 5.989, 8.491], [8.438, 8.576, 5.637], [0.191, 9.324, 0.482], [7.534, 9.267, 2.245], [5.257, 8.046, 0.024]], "La": [[8.482, 0.808, 10.832], [2.926, 6.575, 5.326], [5.924, 6.328, 3.165], [8.16, 8.738, 9.084], [1.053, 6.527, 9.669], [9.72, 0.755, 7.198]], "O": [[1.228, 8.003, 4.955], [4.733, 10.883, 6.048], [3.563, 5.861, 3.221], [2.135, 4.36, 5.079], [5.125, 4.46, 5.019], [6.08, 9.528, 7.972], [6.613, 9.915, 0.436], [4.429, 6.397, 0.8], [8.69, 10.87, 2.621], [2.759, 9.134, 7.227], [10.406, 5.006, 0.421], [10.119, 1.684, 9.279], [10.576, 3.89, 6.197], [8.414, 6.551, 10.21], [5.205, 3.813, 2.407], [0.577, 2.78, 0.366], [4.296, 9.782, 10.566], [2.084, 5.448, 0.543], [2.358, 2.419, 7.288], [9.797, 1.259, 4.734], [7.467, 1.863, 6.185], [5.531, 1.025, 9.412], [11.045, 6.612, 7.44], [3.684, 0.309, 1.84], [7.953, 0.187, 8.615], [6.171, 4.734, 7.974], [4.864, 6.884, 6.782], [8.394, 3.351, 10.908], [10.088, 9.447, 4.743], [6.165, 10.667, 3.287], [3.505, 7.591, 9.351], [9.501, 9.906, 10.852], [6.058, 4.268, 11.043], [4.237, 8.557, 2.085], [7.214, 8.235, 4.025], [3.481, 1.886, 4.777], [3.581, 1.963, 10.903], [0.512, 9.382, 2.528], [2.421, 10.614, 4.367], [7.598, 10.489, 5.789], [5.136, 2.223, 7.242], [2.028, 8.3, 0.285], [9.265, 8.057, 2.28], [1.466, 10.875, 10.935], [0.783, 0.047, 6.185], [0.862, 6.39, 2.606], [10.493, 4.001, 3.168], [3.057, 0.301, 8.382], [2.474, 3.266, 2.161], [7.881, 5.203, 2.169], [10.651, 7.495, 0.098], [6.596, 1.509, 1.031], [3.834, 4.169, 9.336], [0.665, 1.04, 2.589], [0.674, 4.261, 8.895], [4.422, 8.474, 4.722], [7.759, 2.572, 3.473], [2.572, 5.652, 7.505], [9.539, 9.424, 7.34], [8.071, 7.217, 7.14], [8.988, 4.499, 8.509], [0.759, 8.922, 9.112], [6.893, 7.528, 1.247], [8.094, 4.54, 5.553], [9.625, 6.882, 5.04], [5.991, 6.836, 9.632]], "Y": [[0.494, 8.794, 6.877], [3.933, 4.18, 0.512]], "Zr": [[7.303, 4.978, 9.656], [1.913, 1.311, 1.102], [5.086, 0.404, 0.288], [2.614, 9.619, 9.418], [6.364, 3.649, 6.301], [7.037, 3.43, 1.591], [4.667, 8.896, 6.706], [4.194, 10.086, 3.452], [9.04, 6.499, 0.978]]}}, "structure_relaxed_by_dft": {"cubic_cell_side_angstrom": 11.072, "positions_angstrom": {"Hf": [[9.401, 3.282, 4.547], [7.73, 0.642, 4.149], [1.373, 4.093, 6.974], [2.696, 7.052, 1.703], [10.291, 3.492, 9.981], [9.371, 5.67, 6.811], [0.716, 4.368, 1.731], [3.843, 2.171, 8.82], [10.822, 7.71, 3.648], [2.808, 0.615, 6.186], [3.595, 3.592, 3.869], [6.301, 0.455, 7.419], [0.361, 10.854, 4.038], [4.404, 5.982, 8.472], [8.42, 8.556, 5.637], [0.185, 9.303, 0.483], [7.537, 9.262, 2.23], [5.241, 8.046, 0.026]], "La": [[8.435, 0.808, 10.776], [2.931, 6.56, 5.313], [5.909, 6.326, 3.154], [8.123, 8.717, 9.078], [1.067, 6.503, 9.655], [9.717, 0.745, 7.187]], "O": [[1.235, 7.99, 4.942], [4.725, 10.859, 6.026], [3.537, 5.833, 3.198], [2.124, 4.336, 5.066], [5.095, 4.483, 5.012], [6.074, 9.507, 7.953], [6.597, 9.887, 0.411], [4.424, 6.391, 0.796], [8.708, 10.841, 2.646], [2.75, 9.115, 7.214], [10.387, 4.994, 0.411], [10.1, 1.675, 9.267], [10.547, 3.876, 6.183], [8.415, 6.549, 10.181], [5.204, 3.805, 2.409], [0.58, 2.771, 0.361], [4.277, 9.78, 10.552], [2.086, 5.444, 0.541], [2.353, 2.415, 7.266], [9.78, 1.259, 4.725], [7.443, 1.847, 6.166], [5.525, 1.037, 9.396], [11.032, 6.583, 7.417], [3.679, 0.314, 1.847], [7.933, 0.184, 8.588], [6.151, 4.727, 7.956], [4.864, 6.87, 6.763], [8.386, 3.328, 10.911], [10.071, 9.419, 4.741], [6.165, 10.653, 3.266], [3.5, 7.58, 9.337], [9.455, 9.874, 10.877], [6.061, 4.274, 11.031], [4.231, 8.549, 2.073], [7.212, 8.229, 4.003], [3.517, 1.876, 4.762], [3.569, 1.959, 10.882], [0.517, 9.362, 2.528], [2.412, 10.606, 4.362], [7.574, 10.464, 5.783], [5.118, 2.222, 7.224], [2.031, 8.291, 0.276], [9.255, 8.047, 2.278], [1.452, 10.855, 10.92], [0.774, 0.046, 6.173], [0.857, 6.376, 2.598], [10.482, 3.998, 3.164], [3.051, 0.298, 8.366], [2.471, 3.259, 2.147], [7.886, 5.192, 2.196], [10.643, 7.471, 0.108], [6.588, 1.5, 1.05], [3.83, 4.167, 9.324], [0.66, 1.059, 2.599], [0.679, 4.239, 8.875], [4.417, 8.448, 4.697], [7.731, 2.572, 3.481], [2.581, 5.636, 7.487], [9.514, 9.388, 7.323], [8.039, 7.186, 7.126], [8.974, 4.489, 8.504], [0.733, 8.91, 9.11], [6.899, 7.516, 1.23], [8.07, 4.529, 5.549], [9.609, 6.861, 5.036], [5.988, 6.836, 9.608]], "Y": [[0.495, 8.765, 6.871], [3.936, 4.178, 0.508]], "Zr": [[7.287, 4.985, 9.63], [1.908, 1.311, 1.107], [5.07, 0.412, 0.289], [2.598, 9.603, 9.412], [6.336, 3.648, 6.28], [7.04, 3.42, 1.593], [4.66, 8.877, 6.692], [4.189, 10.088, 3.461], [9.017, 6.492, 0.981]]}}, "run_times": ["melt and quench on the learned potential PET-MAD-S 1.6 (with VASP's single points, to correct its pressure), 6 runs (98 to 103 atoms): 4,274 to 8,257 s each on 4 vCPUs (AMD EPYC, Intel Xeon).", "r²SCAN+rVV10 relaxation in VASP, 6 runs (98 to 103 atoms): 377 to 4,743 s each on 16 vCPUs (AMD EPYC, Intel Xeon).", "r²SCAN response to a field in VASP, 4 runs (98 to 103 atoms): 2,362 to 3,726 s each on 16 vCPUs (AMD EPYC, Intel Xeon).", "r²SCAN+rVV10 force constants in VASP, 4 runs (98 to 103 atoms): 761 to 1,417 s each on 16 vCPUs (AMD EPYC, Intel Xeon).", "r²SCAN+rVV10 elastic constants in VASP, 6 runs (98 to 103 atoms): 1,256 to 1,651 s each on 16 vCPUs (AMD EPYC, Intel Xeon).", "HSE06 levels in VASP, 4 runs (98 to 103 atoms): 306 to 360 s each on 16 vCPUs (AMD EPYC, Intel Xeon).", "r²SCAN optical spectrum in VASP, 4 runs (98 to 103 atoms): 816 to 1,203 s each on 16 vCPUs (AMD EPYC, Intel Xeon)."]}